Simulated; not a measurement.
{"material": "amorphous ScYO₃ on monolayer WSe₂", "family": "amorphous insulators on monolayer channels", "design": {"channel": "WSe2", "host": "Sc", "guest": "Y", "share": 0.5, "nitrogen": 0}, "what": "one periodic stack of amorphous ScYO₃ and monolayer WSe₂, with two interfaces", "formula": "Sc24W12Y24H8O76Se24", "method": "A stack is periodic, with one perfect trigonal prismatic sheet of 12 formula units between the two faces of a film of the insulator. The film was melted and quenched alone by the learned potential PET-MAD, with every mass set to 25 u, and four hydrogens on each face, which extra anions balance (two H₂O in an oxide). Restraints kept it within 21 Å, the anions apart, and each hydrogen on an anion near its face. That potential, with D3's dispersion, laid the sheet on the film and set the stack's height. Then r²SCAN+rVV10 relaxed its atoms for up to about eight steps at Γ, and r²SCAN at one other k-point lined up the sheet and the film's middle by the potentials at their atoms. The insulator's edges are medians over 6 cells of the glass alone, which PET-MAD quenched and r²SCAN relaxed. They are from PBE0 with 1/ε∞ of exact exchange, in one snapshot of PET-MAD's zero-point and 300 K vibrations. The sheet is cut from the 2H crystal, as r²SCAN+rVV10 relaxes that. Its edges are the free sheet's in HSE06, each moved as spin–orbit coupling moves r²SCAN's. The code is our DFT code, but for the crystal, the spin–orbit shifts and the glass's ε∞, which are VASP's.", "check_against_measurements": {"summary": "This method failed its check, against 20 barriers for holes by photoemission on MoS₂ and WS₂ of one or more layers. A change of insulator was 1.31 eV off (root mean square), where 0.5 was allowed and predicting no change gives 1.28. The values were 1.0 eV off, and the worst, one each of TiO₂ and ZnO, 2.5 eV. Three changes of channel on silica were 0.95 eV off, against 0.57. Six conduction edges by internal photoemission were from 0.4 eV too low to 1.4 eV too high. These figures are from before hydrogen was tethered to the anions in the melt. The channel's gap, which the barrier for electrons subtracts, is unchecked, as are the density, the permittivity and the bonds.", "properties": {}}, "caveats": ["The barriers rest on the dipoles of the film's faces, which the potential and the assumed amount of hydrogen set, and the standard errors leave that out. The potential feels no long-range field, and nothing keeps a film unpolarised. So a stack's barriers are for the film's middle, between faces whose own can differ by 2 eV. An insulator that is grown on a sheet may meet it quite differently, and its screening of the sheet's gap isn't included.", "A stack has a gap if r²SCAN gives it over 0.3 eV at its one k-point. The others are averaged in, and the mean is unsound if they are the majority.", "By our own rule, a cell is partly crystallised if its cations' strongest Bragg peak is over half a perfect crystal's. Glassy ones have 0.15 to 0.4 of it, and some lie between.", "The hybrid's gaps of these glasses can miss those of real films by about 2 eV either way. Silica's is 9.9 eV against a measured 8.9 (Afanas'ev and Stesmans, 2000).", "The quick quench leaves defects in some films, such as molecules of water, or silicon with under four anions."], "this_stack": {"electron_barrier_ev": 3.224, "hole_barrier_ev": 0.895, "r2scan_gap_at_one_k_point_ev": 1.663}, "mean_of_all_stacks": {"electron_barrier_ev": 2.62, "hole_barrier_ev": 1.496, "percent_with_a_gap": 100.0}, "partly_crystallised": false, "strongest_bragg_peak_of_the_cations": 0.208, "closest_pair_across_without_hydrogen": {"atoms": "Se–Sc", "angstrom": 3.02}, "hydrogens_on_no_anion": 0, "oxygens_with_two_or_more_hydrogens": 0, "quench_ps": 14.7, "structure_from_learned_potential": {"lattice_angstrom": [[11.424, 0.0, 0.0], [-5.712, 9.894, 0.0], [0.0, 0.0, 23.619]], "sites_fractional": [["W", 0.1523, 0.6626, 0.0767], ["Se", 0.818, 0.3288, 0.0063], ["Se", 0.8185, 0.3288, 0.1476], ["W", 0.319, 0.9955, 0.077], ["Se", 0.9846, 0.6623, 0.0073], ["Se", 0.9855, 0.6615, 0.1481], ["W", 0.1519, 0.1614, 0.0771], ["Se", 0.8171, 0.8291, 0.0085], ["Se", 0.8182, 0.8295, 0.1486], ["W", 0.3161, 0.4946, 0.0769], ["Se", 0.9851, 0.1613, 0.0068], ["Se", 0.9861, 0.1628, 0.147], ["W", 0.4839, 0.8313, 0.077], ["Se", 0.151, 0.4948, 0.006], ["Se", 0.1501, 0.4948, 0.1464], ["W", 0.4876, 0.3294, 0.0769], ["Se", 0.1513, 0.9949, 0.007], ["Se", 0.1522, 0.9945, 0.1478], ["W", 0.6521, 0.6616, 0.0782], ["Se", 0.3189, 0.3285, 0.0065], ["Se", 0.3202, 0.33, 0.1457], ["W", 0.8183, 0.9961, 0.0777], ["Se", 0.4836, 0.6611, 0.009], ["Se", 0.4826, 0.6641, 0.1464], ["W", 0.6517, 0.1628, 0.077], ["Se", 0.3184, 0.8293, 0.0059], ["Se", 0.3176, 0.8292, 0.1477], ["W", 0.8181, 0.495, 0.0772], ["Se", 0.4855, 0.1623, 0.0062], ["Se", 0.4852, 0.1618, 0.1477], ["W", 0.9848, 0.8286, 0.0779], ["Se", 0.6527, 0.4968, 0.0065], ["Se", 0.653, 0.4951, 0.148], ["W", 0.9844, 0.3285, 0.0767], ["Se", 0.6527, 0.9962, 0.0067], ["Se", 0.6506, 0.9961, 0.1474], ["Sc", 0.8048, 0.2788, 0.3157], ["Y", 0.4347, 0.1943, 0.7172], ["Y", 0.1138, 0.9947, 0.6009], ["Y", 0.7766, 0.4577, 0.7725], ["O", 0.0504, 0.2774, 0.8038], ["Sc", 0.6188, 0.0824, 0.641], ["O", 0.1451, 0.1997, 0.5715], ["O", 0.3199, 0.5334, 0.5266], ["O", 0.1916, 0.6533, 0.8704], ["O", 0.8333, 0.7941, 0.4696], ["Y", 0.1119, 0.1389, 0.7661], ["O", 0.4277, 0.8208, 0.4908], ["O", 0.3457, 0.7437, 0.6077], ["Sc", 0.3849, 0.3602, 0.2645], ["Y", 0.3891, 0.6433, 0.3158], ["Y", 0.6425, 0.5451, 0.6559], ["O", 0.5726, 0.407, 0.7387], ["O", 0.803, 0.7657, 0.6624], ["O", 0.7689, 0.055, 0.844], ["O", 0.1123, 0.9001, 0.4212], ["O", 0.7189, 0.7552, 0.3581], ["O", 0.5307, 0.8535, 0.2906], ["O", 0.7858, 0.1232, 0.7232], ["O", 0.2778, 0.1773, 0.3767], ["O", 0.9419, 0.2985, 0.3701], ["O", 0.3293, 0.4213, 0.3299], ["O", 0.5942, 0.7685, 0.8909], ["O", 0.8656, 0.4776, 0.4856], ["Sc", 0.9658, 0.3832, 0.4506], ["Y", 0.0099, 0.6984, 0.4755], ["O", 0.6309, 0.9352, 0.3977], ["O", 0.5365, 0.5746, 0.265], ["Y", 0.1325, 0.5055, 0.7982], ["Y", 0.2314, 0.8636, 0.7435], ["Sc", 0.4505, 0.2143, 0.5746], ["O", 0.0422, 0.371, 0.5271], ["Y", 0.7601, 0.8288, 0.827], ["O", 0.8143, 0.1835, 0.6062], ["Y", 0.8303, 0.9701, 0.6753], ["O", 0.5845, 0.5674, 0.4676], ["O", 0.4488, 0.3873, 0.605], ["Sc", 0.6895, 0.4681, 0.4589], ["O", 0.5974, 0.3084, 0.5145], ["O", 0.0047, 0.7915, 0.5588], ["O", 0.1724, 0.685, 0.5195], ["O", 0.3583, 0.3157, 0.4837], ["O", 0.3043, 0.7509, 0.3663], ["O", 0.4032, 0.9303, 0.8294], ["Sc", 0.4088, 0.4401, 0.4125], ["Y", 0.5958, 0.0253, 0.7773], ["O", 0.5728, 0.3991, 0.3887], ["Sc", 0.3213, 0.8641, 0.548], ["O", 0.6277, 0.1565, 0.3481], ["O", 0.9464, 0.4073, 0.7411], ["O", 0.0486, 0.1552, 0.68], ["Y", 0.1604, 0.9964, 0.3169], ["O", 0.7719, 0.5663, 0.5782], ["O", 0.9845, 0.4953, 0.6127], ["O", 0.6189, 0.9008, 0.6444], ["O", 0.6956, 0.9214, 0.5079], ["Sc", 0.2828, 0.6432, 0.4458], ["O", 0.0066, 0.7865, 0.3133], ["Sc", 0.5464, 0.8248, 0.5647], ["O", 0.9149, 0.4573, 0.8448], ["O", 0.9265, 0.8203, 0.8842], ["Sc", 0.4555, 0.9368, 0.3457], ["Sc", 0.4742, 0.504, 0.5384], ["Y", 0.0992, 0.2349, 0.3691], ["O", 0.0409, 0.7293, 0.7855], ["O", 0.8308, 0.1423, 0.2672], ["O", 0.0423, 0.1609, 0.4572], ["Y", 0.4043, 0.7292, 0.8444], ["Y", 0.5951, 0.0474, 0.4673], ["O", 0.0842, 0.8299, 0.6725], ["Y", 0.9734, 0.3142, 0.668], ["Y", 0.7858, 0.3512, 0.5616], ["O", 0.5734, 0.82, 0.777], ["O", 0.4897, 0.5834, 0.6968], ["O", 0.3409, 0.5261, 0.8171], ["O", 0.5277, 0.3299, 0.2832], ["O", 0.7935, 0.2133, 0.4858], ["O", 0.5233, 0.018, 0.5648], ["O", 0.7621, 0.6532, 0.7938], ["Y", 0.8978, 0.1125, 0.5294], ["O", 0.0823, 0.5789, 0.4201], ["O", 0.2823, 0.0262, 0.5361], ["O", 0.9142, 0.936, 0.7588], ["O", 0.8372, 0.5687, 0.6936], ["O", 0.5997, 0.2513, 0.6329], ["Sc", 0.9129, 0.8244, 0.3879], ["Sc", 0.1773, 0.5464, 0.578], ["O", 0.3073, 0.1385, 0.6423], ["Y", 0.7406, 0.9457, 0.3224], ["Sc", 0.9536, 0.6506, 0.6246], ["O", 0.2078, 0.4218, 0.4255], ["O", 0.4485, 0.6389, 0.4056], ["O", 0.1786, 0.5728, 0.2792], ["Sc", 0.9111, 0.7586, 0.7326], ["O", 0.4626, 0.0019, 0.705], ["O", 0.9638, 0.0084, 0.3461], ["O", 0.1903, 0.4391, 0.6446], ["Sc", 0.4771, 0.2018, 0.3524], ["Sc", 0.6415, 0.7718, 0.4387], ["O", 0.425, 0.0612, 0.4241], ["O", 0.9025, 0.9614, 0.5865], ["O", 0.2815, 0.6987, 0.7527], ["Sc", 0.1854, 0.32, 0.502], ["Y", 0.7059, 0.5391, 0.322], ["O", 0.8478, 0.4672, 0.2998], ["Sc", 0.8071, 0.7701, 0.5557], ["Sc", 0.2682, 0.0776, 0.4517], ["Sc", 0.2492, 0.2988, 0.644], ["O", 0.2576, 0.0586, 0.7702], ["Y", 0.0509, 0.6276, 0.3349], ["Sc", 0.8641, 0.253, 0.7999], ["O", 0.6, 0.6819, 0.5757], ["O", 0.6707, 0.2378, 0.7915], ["O", 0.3587, 0.0219, 0.3078], ["Sc", 0.4441, 0.4748, 0.7641], ["Y", 0.0099, 0.6651, 0.8708], ["O", 0.1848, 0.184, 0.2669], ["O", 0.849, 0.6143, 0.397], ["O", 0.3034, 0.3046, 0.7296], ["Y", 0.4393, 0.7366, 0.6926], ["H", 0.7991, 0.1253, 0.2286], ["H", 0.1191, 0.1659, 0.2376], ["H", 0.143, 0.5214, 0.2449], ["H", 0.5761, 0.627, 0.2313], ["H", 0.9668, 0.8848, 0.9144], ["H", 0.3756, 0.9828, 0.8515], ["H", 0.7466, 0.0553, 0.8833], ["H", 0.5907, 0.7208, 0.925]]}, "structure_after_r2scan": {"lattice_angstrom": [[11.424, 0.0, 0.0], [-5.712, 9.894, 0.0], [0.0, 0.0, 23.619]], "sites_fractional": [["W", 0.1232, 0.651, 0.0744], ["Se", 0.7882, 0.3166, 0.0029], ["Se", 0.7889, 0.3173, 0.1453], ["W", 0.2893, 0.9839, 0.0751], ["Se", 0.9558, 0.6516, 0.0045], ["Se", 0.9555, 0.6497, 0.1453], ["W", 0.1225, 0.1504, 0.0748], ["Se", 0.7882, 0.8173, 0.0048], ["Se", 0.7877, 0.8171, 0.1464], ["W", 0.2866, 0.4838, 0.0741], ["Se", 0.9554, 0.1495, 0.0037], ["Se", 0.9563, 0.1514, 0.145], ["W", 0.4544, 0.8188, 0.0745], ["Se", 0.1209, 0.4838, 0.0027], ["Se", 0.1199, 0.4828, 0.1445], ["W", 0.4569, 0.3174, 0.0742], ["Se", 0.1224, 0.984, 0.0048], ["Se", 0.122, 0.9831, 0.1458], ["W", 0.6213, 0.6506, 0.075], ["Se", 0.2887, 0.3172, 0.0038], ["Se", 0.291, 0.32, 0.1442], ["W", 0.7883, 0.9838, 0.075], ["Se", 0.4525, 0.6499, 0.0048], ["Se", 0.4525, 0.6518, 0.1447], ["W", 0.6222, 0.1513, 0.0744], ["Se", 0.2886, 0.8184, 0.0034], ["Se", 0.2884, 0.8172, 0.1461], ["W", 0.7887, 0.4828, 0.0741], ["Se", 0.4552, 0.1501, 0.0036], ["Se", 0.4559, 0.1509, 0.1458], ["W", 0.9547, 0.8174, 0.0753], ["Se", 0.6223, 0.4848, 0.0035], ["Se", 0.6237, 0.4836, 0.1449], ["W", 0.9546, 0.3169, 0.0739], ["Se", 0.6225, 0.9844, 0.0037], ["Se", 0.621, 0.9844, 0.1453], ["Sc", 0.8092, 0.2774, 0.3165], ["Y", 0.4451, 0.2022, 0.7166], ["Y", 0.1217, 0.9985, 0.602], ["Y", 0.7872, 0.4631, 0.7747], ["O", 0.0643, 0.2855, 0.806], ["Sc", 0.625, 0.0861, 0.6389], ["O", 0.1506, 0.2035, 0.5726], ["O", 0.3278, 0.5362, 0.527], ["O", 0.2037, 0.665, 0.8724], ["O", 0.8381, 0.7806, 0.4693], ["Y", 0.1222, 0.1441, 0.7675], ["O", 0.4392, 0.8214, 0.4902], ["O", 0.3564, 0.7503, 0.6076], ["Sc", 0.3885, 0.3571, 0.2653], ["Y", 0.3937, 0.6416, 0.3158], ["Y", 0.6516, 0.5514, 0.6576], ["O", 0.5824, 0.4142, 0.741], ["O", 0.8111, 0.7707, 0.6652], ["O", 0.7786, 0.0585, 0.8457], ["O", 0.1204, 0.9062, 0.4208], ["O", 0.7255, 0.752, 0.3574], ["O", 0.5386, 0.8529, 0.2893], ["O", 0.8022, 0.1315, 0.7261], ["O", 0.2886, 0.1838, 0.3786], ["O", 0.9506, 0.3024, 0.3692], ["O", 0.3329, 0.4191, 0.3295], ["O", 0.6003, 0.7673, 0.8929], ["O", 0.8757, 0.4844, 0.4865], ["Sc", 0.9722, 0.3857, 0.4518], ["Y", 0.0211, 0.704, 0.4761], ["O", 0.6363, 0.932, 0.3967], ["O", 0.5369, 0.5723, 0.2624], ["Y", 0.142, 0.5134, 0.8007], ["Y", 0.2446, 0.8717, 0.7417], ["Sc", 0.4565, 0.2211, 0.5745], ["O", 0.0505, 0.377, 0.5278], ["Y", 0.7694, 0.8351, 0.8275], ["O", 0.822, 0.1904, 0.6078], ["Y", 0.8399, 0.9756, 0.6769], ["O", 0.5861, 0.5683, 0.468], ["O", 0.4552, 0.3914, 0.6073], ["Sc", 0.7023, 0.4804, 0.4597], ["O", 0.606, 0.3246, 0.5161], ["O", 0.0123, 0.7956, 0.5596], ["O", 0.1835, 0.6908, 0.5197], ["O", 0.3624, 0.3133, 0.4854], ["O", 0.3127, 0.7522, 0.3656], ["O", 0.419, 0.9415, 0.83], ["Sc", 0.4144, 0.4372, 0.4133], ["Y", 0.6088, 0.0337, 0.7765], ["O", 0.5821, 0.4028, 0.3903], ["Sc", 0.3335, 0.8689, 0.547], ["O", 0.6356, 0.157, 0.3523], ["O", 0.9576, 0.4137, 0.7435], ["O", 0.0581, 0.1606, 0.6814], ["Y", 0.1712, 0.9962, 0.3212], ["O", 0.7812, 0.5714, 0.5804], ["O", 0.9936, 0.5007, 0.6138], ["O", 0.6294, 0.9069, 0.6443], ["O", 0.7072, 0.9207, 0.5072], ["Sc", 0.2917, 0.6441, 0.4462], ["O", 0.0168, 0.7879, 0.3131], ["Sc", 0.5567, 0.8272, 0.5647], ["O", 0.9289, 0.4691, 0.8467], ["O", 0.9381, 0.8322, 0.8869], ["Sc", 0.4645, 0.9365, 0.3445], ["Sc", 0.4813, 0.5058, 0.5399], ["Y", 0.1045, 0.2347, 0.372], ["O", 0.0569, 0.7368, 0.7847], ["O", 0.8192, 0.1346, 0.265], ["O", 0.0458, 0.1645, 0.4588], ["Y", 0.4147, 0.7393, 0.8431], ["Y", 0.6055, 0.0484, 0.4656], ["O", 0.0928, 0.8356, 0.6732], ["Y", 0.9822, 0.3208, 0.6695], ["Y", 0.7924, 0.3588, 0.5626], ["O", 0.5876, 0.8286, 0.7765], ["O", 0.4973, 0.5878, 0.6988], ["O", 0.3517, 0.5344, 0.8191], ["O", 0.5343, 0.3313, 0.2849], ["O", 0.7997, 0.2179, 0.487], ["O", 0.5354, 0.0211, 0.5629], ["O", 0.7809, 0.6611, 0.7982], ["Y", 0.9049, 0.118, 0.5323], ["O", 0.0915, 0.5811, 0.4211], ["O", 0.2907, 0.0296, 0.5374], ["O", 0.9252, 0.9418, 0.7606], ["O", 0.8468, 0.5743, 0.6955], ["O", 0.6051, 0.255, 0.6326], ["Sc", 0.9197, 0.8213, 0.3871], ["Sc", 0.1861, 0.5518, 0.5787], ["O", 0.3141, 0.1424, 0.643], ["Y", 0.7488, 0.9433, 0.3229], ["Sc", 0.9622, 0.6557, 0.6258], ["O", 0.2162, 0.4227, 0.4265], ["O", 0.4549, 0.6376, 0.4044], ["O", 0.1824, 0.569, 0.2789], ["Sc", 0.9228, 0.7649, 0.7338], ["O", 0.4741, 0.0096, 0.705], ["O", 0.9703, 0.0091, 0.3462], ["O", 0.199, 0.4448, 0.6454], ["Sc", 0.486, 0.2039, 0.3557], ["Sc", 0.6461, 0.7686, 0.4383], ["O", 0.4329, 0.0664, 0.4272], ["O", 0.9097, 0.965, 0.588], ["O", 0.2948, 0.7067, 0.7544], ["Sc", 0.1921, 0.3236, 0.5037], ["Y", 0.7107, 0.5369, 0.3217], ["O", 0.8514, 0.4643, 0.2985], ["Sc", 0.8159, 0.7741, 0.5562], ["Sc", 0.2768, 0.0839, 0.4542], ["Sc", 0.2557, 0.3029, 0.6453], ["O", 0.2695, 0.064, 0.7712], ["Y", 0.0526, 0.6234, 0.336], ["Sc", 0.8766, 0.2572, 0.801], ["O", 0.6082, 0.6834, 0.5773], ["O", 0.6846, 0.2444, 0.7939], ["O", 0.3704, 0.0267, 0.3092], ["Sc", 0.4502, 0.4779, 0.7655], ["Y", 0.0216, 0.679, 0.8693], ["O", 0.1965, 0.176, 0.2646], ["O", 0.8613, 0.6141, 0.3945], ["O", 0.3122, 0.3084, 0.7305], ["Y", 0.4507, 0.7427, 0.6929], ["H", 0.7571, 0.1048, 0.2335], ["H", 0.1221, 0.1557, 0.2396], ["H", 0.1371, 0.4973, 0.2519], ["H", 0.5814, 0.6344, 0.2318], ["H", 0.9863, 0.9069, 0.9124], ["H", 0.3874, 0.998, 0.8461], ["H", 0.7543, 0.0593, 0.8848], ["H", 0.5858, 0.6918, 0.9159]]}, "definitions": "The barrier for holes is the channel's valence edge less the insulator's, and that for electrons is the insulator's conduction edge less the channel's. By our own rule, the glass's valence edge passes over one filled level for every 20 anions, which in oxides usually puts it 0.2 to 0.7 eV under the highest, and with nitrogen can put it further. Its conduction edge passes over up to as many empty levels that are spread over fewer than ten atoms.", "run_times": ["r²SCAN and HSE06 on the channel in our DFT code, 2 runs (3 to 12 atoms): 24 to 45 s each on 16 vCPUs (AMD EPYC, Intel Xeon).", "melt, quench and vibrations of the glass with PET-MAD, 6 runs (100 atoms): 1,968 to 2,043 s each on 4 vCPUs (AMD EPYC).", "r²SCAN relaxation of the glass in our DFT code, 6 runs (100 atoms): 74 to 296 s each on 16 vCPUs (AMD EPYC).", "levels of the glass in our DFT code, once with HSE06 and twice with dielectric-dependent PBE0, 6 runs (100 atoms): 212 to 437 s each on 16 vCPUs (AMD EPYC, Intel Xeon).", "melt and quench of the film with PET-MAD, 16 runs (132 atoms): 1,889 to 3,688 s each on 4 vCPUs (AMD EPYC).", "relaxation of the sheet on the film with PET-MAD and D3, 16 runs (168 atoms): 453 to 972 s each on 4 vCPUs (AMD EPYC).", "r²SCAN+rVV10 relaxation of the stack in our DFT code, 16 runs (168 atoms): 81 to 257 s each on 16 vCPUs (AMD EPYC, Intel Xeon)."]}